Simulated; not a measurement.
{"formula": "TiGeSi", "space_group": "Fdd2", "property": "surface energy and work function", "of": {"face": "(1 1 3)", "terminations": ["TiGeSi, with TiGeSi at 0.59 Å beneath it as cut", "TiGeSi, with TiGeSi at 0.59 Å beneath it as cut"]}, "method": {"name": "r²SCAN on a slab", "program": "dft", "known_error": "In our r²SCAN tests, work functions were 0.2 eV too low on average and up to 0.7 (37 faces of 16 crystals), and five elements' mean surface energies within 21% of measurement; compounds' are untested."}, "notes": ["The surface stress is rough: in our test on one face of a metal, it went from 0.8 to 1.9 N/m with the mesh and the thickness.", "The cut breaks 13.1 Ge–Si (2.57 to 2.84 Å), 13.1 Ti–Ge (2.59 to 2.84 Å), 13.1 Ti–Si (2.58 to 2.83 Å) and 7.9 Ti–Ti (3.26 Å) bonds per nm², for the two new faces together.", "The slab's two sides end in the same planes, but their atoms may lie differently, so its energy and stress are their means, and any pair of numbers has one for each.", "The slab is bare and stoichiometric. A learned potential (PET-OMat) chose its cut and starting positions, from which r²SCAN relaxed it, with its middle held. A reconstruction may have been missed, and no other thickness was tried."], "structure": {"cell": {"a": 4.905, "b": 8.64, "c": 8.43}, "sites": [["Ti", "8a", 0, 0, 0], ["Ge", "8a", 0, 0, 0.337], ["Si", "8a", 0, 0, 0.6669]], "relaxed_in": "r²SCAN", "starting_structure": "a calculated one from the Alexandria database", "slab": {"atoms": 30, "thickness_A": 11.7, "surface_cell": {"a": 4.97, "b": 7.78, "gamma": 99.9}}}, "values": {"mean_surface_energy_J_per_m2": 1.57, "work_function_eV": [4.25, 4.18], "mean_tensile_surface_stress_averaged_over_directions_N_per_m": 0.9, "outer_atoms_move_out_from_slab_middle_A": [{"Ti": -0.16, "Si": -0.11, "Ge": 0.11}, {"Ti": -0.14, "Si": -0.1, "Ge": 0.06}]}, "ground_state": {"method": "r²SCAN", "program": "dft", "energy_above_hull_meV_per_atom": 97, "magnetic_order": "none"}, "notes_on_the_results": {"notes": ["The remaining notes are on the crystal's structure and ground state.", "Another structure of this formula, one from Alexandria in space group Cmcm, lies 42 meV per atom below the crystal."]}, "run_times": {"this_property": ["The learned potential PET-OMat, first guess at the structure, which DFT may not use (6 atoms): 9 s on 4 vCPUs (AMD EPYC).", "The learned potential PET-OMat, screening and relaxations of candidate slabs, 3 runs (at most 112 atoms): from 34 s (1 face) to 2.6 min (14 faces) on 16 vCPUs (AMD EPYC), summing to 3.8 min.", "r²SCAN relaxation in a fixed cell, 4 runs (cell with vacuum): from 38 s (24 atoms, 64 k-points, 5 steps) to 2.1 min (48 atoms, 40 k-points, 6 steps) on 16 vCPUs (AMD EPYC), summing to 4.3 min.", "r²SCAN single point, 5 runs: from 45 s (24 atoms, 132 k-points, cell with vacuum) to 1.7 min (48 atoms, 77 k-points, cell with vacuum) on 16 vCPUs (AMD EPYC), summing to 5.0 min.", "r²SCAN single point, 3 runs (6 atoms): from 43 s (2,160 k-points) to 80 s (2,156 k-points) on 4 vCPUs (AMD EPYC), summing to 3.3 min.", "Together these used 3.7 vCPU-hours.", "These runs were for 4 cuts of its faces together."]}}